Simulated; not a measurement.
{"formula": "Fe2NbGe", "space_group": "Fm-3m", "property": "magnetic moments under pressure", "method": {"name": "r²SCAN, from cells of slightly less and more volume with the shape and atoms relaxed, at 0 K", "program": "dft", "known_error": "In our tests of r²SCAN on three strongly magnetic metals, the net moment's fall with pressure was within 12% of the measured one in two of them, but three times too small in YFe₂, and in 29 crystals whose d ln m/d ln V was 1 or more, another meta-GGA found no magnetic order in half, and typically differed by a factor of two in the rest."}, "notes": ["The remaining notes are on the crystal's structure and ground state.", "r²SCAN puts the magnetic metals Cr, Fe and Co too low in energy beside many of their compounds, so one that has been made can seem unstable, most of all where that element is among its competing phases.", "r²SCAN can give a metal moments that are too large, or that the real one lacks, and can choose the wrong order."], "caution": "The crystal's structure or ground state is in some doubt; see the notes after the results.", "values": {"log_moment_slope_with_log_volume": 2.36, "hydrostatic_bulk_modulus_GPa": 174}, "structure": {"cell": {"a": 5.954}, "sites": [["Fe", "8c", 0.25, 0.25, 0.25], ["Nb", "4a", 0, 0, 0], ["Ge", "4b", 0.5, 0.5, 0.5]], "relaxed_in": "r²SCAN", "starting_structure": "a calculated one from the Alexandria database"}, "ground_state": {"method": "r²SCAN", "program": "dft", "energy_above_hull_meV_per_atom": 177, "magnetic_order": "antiferromagnetic"}, "notes_on_the_results": {"notes": ["With 2% less and more volume (steps of 0.02 in ln V), and the shape and atoms relaxed, in the same magnetic order, the pressure changes by +3.67 and −3.30 GPa, which is a bulk modulus of 174 GPa.", "The integral of the spin density's size, which is 1.02 μB per atom, changes by −4.72% when squeezed and by +4.73% when stretched, so d ln m/d ln V is 2.36.", "The remaining notes are on the crystal's structure and ground state.", "In its magnetic order, a distortion strains the crystal by up to 2.6%, which is averaged out in the structure that is given."]}, "run_times": {"this_property": ["r²SCAN relaxation in a fixed cell, 5 runs (8 atoms, 768 k-points, spin-polarised, 1 step): 9 to 24 s each on 16 vCPUs (Intel Xeon), summing to 79 s."]}}